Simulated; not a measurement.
{"formula": "Bi4Ge3O12", "space_group": "I-43d", "property": "band gap", "method": {"name": "HSE06, without phonons or spin–orbit coupling, but for the values that name the coupling", "program": "dft", "known_error": "In our tests on 56 compounds of Tl, Pb or Bi, HSE06 without spin–orbit coupling missed the measured gap by 0.5 eV on average, and was usually too wide."}, "notes": ["HSE06's band edges were sought on its k-mesh, at points where the ground state's bands lie at or near their edges, and where its own levels pointed to a narrower gap. So a place that symmetry doesn't fix is usually taken from those bands, and is only rough.", "The change that spin–orbit coupling makes to the gap is from HSE06 made self-consistent with it.", "In our tests on 16 gaps under 4 eV, HSE06 with the coupling was 0.2 eV narrower than measured on average, and it can be 1 eV narrower in an ionic crystal.", "Coordinates of k are in the reciprocal axes of the conventional cell."], "caution": "The crystal's structure or ground state is in some doubt; see the notes after the results.", "values": {"band_gap_eV": 4.96, "gap_type": "indirect", "valence_top_at": "H", "conduction_bottom_at": "near k = (0.73, 0.07, 0)", "least_direct_gap_eV": 4.99, "least_direct_gap_at": "near k = (0.8, 0, 0)", "band_gap_with_spin_orbit_eV": 4.47, "least_direct_gap_with_spin_orbit_eV": 4.52}, "measured": ["Measured: band gap 4.1 eV (eulytite, 298 K, approximate).", "Measured: band gap 4.1 eV (eulytite, 298 K, approximate value)."], "structure": {"cell": {"a": 10.543}, "sites": [["Bi", "16c", 0.0865, 0.0865, 0.0865], ["Ge", "12a", 0.375, 0, 0.25], ["O", "48e", 0.0383, 0.1238, 0.6804]], "relaxed_in": "r²SCAN", "starting_structure": "a measured one from the Crystallography Open Database"}, "ground_state": {"method": "r²SCAN", "program": "dft", "energy_above_hull_meV_per_atom": 0, "band_gap_eV": 4.18, "band_gap_with_spin_orbit_eV": 3.71, "magnetic_order": "none"}, "notes_on_the_results": {"notes": ["At their nearest, the two edges' k-points lie 0.16 Å⁻¹ apart.", "The remaining notes are on the crystal's structure and ground state.", "The ground state's band edges weren't searched for again with spin–orbit coupling, so its gap with that may be too wide."]}, "run_times": {"this_property": ["HSE06 single point with band energies, 2 runs (38 atoms, 2×2×2 k-mesh): 2.7 min (bands at 3 k-points) and 2.8 min (bands at 2 k-points) on 16 vCPUs.", "HSE06+SOC single point with band energies (38 atoms, 2×2×2 k-mesh, bands at 3 k-points): 34 min on 8 vCPUs (Intel Xeon).", "Together these used 6.0 vCPU-hours."]}}